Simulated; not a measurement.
{"formula": "LaBi3S6", "space_group": "P2_1/m", "property": "lattice thermal conductivity", "of": {"temperature_K": 600}, "method": {"name": "the phonons' Boltzmann equation with three-phonon, four-phonon and isotope scattering, and wave-like tunnelling between branches, on forces from r²SCAN+rVV10", "program": "The DFT code, phono3py 4.13 and FourPhonon 1.3, with our own scripts for the force constants", "known_error": "In our test of r²SCAN near 300 K on 7 crystals with such strongly damped phonons, it was typically a factor of 1.4 from the measured value, and mostly too low."}, "notes": ["The crystal is taken as perfectly ordered, and any mixing of its elements on one kind of site, as in a solid solution, would usually lower the conductivity, and greatly if their masses differ widely.", "The conductivity is a mean over directions, for the perfect lattice as it is at 0 K, whether or not that survives to this temperature.", "The force constants were fitted to the forces in 70 randomly displaced supercells, with Born charges found by perturbation theory with r²SCAN.", "The strongest bonds set the cubic forces' share, which says little of a loosely held atom.", "The carriers' medians are weighted by the heat that each mode carries, and that of the free path needn't be the product of the other two. These medians follow whichever modes still carry the heat, so more scattering can raise them.", "The carriers' speed along a direction is only its part that way, and the figures that name no direction are of the mean.", "Branches are counted from the lowest at each wavevector.", "The phonons' mesh has 325 wavevectors, and a listed mode's share of the heat is that of all its equivalent wavevectors together. The modes nearest Γ also stand for the longer waves that the mesh misses, so their shares, and those of the lowest frequencies, depend on the mesh. The four-phonon rates are sampled at random, so the lifetime and share of a mode that is scattered mostly that way can be far off.", "Tunnelling between branches is in the conductivity, and is left out of the shares of the heat and of the medians.", "An element's sites are numbered in the order in which the structure lists them.", "Wavevectors q are in the reciprocal axes of the conventional cell.", "The vibrations are calculated without spin–orbit coupling, which can shift them with such heavy atoms.", "The remaining notes are on the crystal's structure and ground state.", "Without spin–orbit coupling, the gap in r²SCAN+rVV10 of a compound of Pb, Bi or Po can be far wider than the real one, as it is in PbTe and Bi₂Te₃.", "With spin–orbit coupling a gap in r²SCAN+rVV10 is usually too narrow, so it needn't be nearer the real one than the gap without."], "caution": "Some of these results are doubtful; see the notes after them.", "values": {"conductivity_W_per_m_K": 0.87, "conductivity_by_axis_W_per_m_K": {"a": 0.67, "b": 1.3, "c": 0.56}, "principal_conductivities_W_per_m_K": [0.55, 0.72, 1.3], "isotopically_pure_conductivity_W_per_m_K": 0.87, "conductivity_in_100_nm_grains_W_per_m_K": 0.78, "conductivity_by_axis_within_one_100_nm_grain_W_per_m_K": {"a": 0.59, "b": 1.2, "c": 0.51}, "frequency_below_which_heat_is_carried_in_100_nm_grains_cm-1": {"50%": 37, "90%": 123}, "percent_of_heat_by_the_lowest_three_branches_in_100_nm_grains": 48, "lattice_thermal_diffusivity_mm2_per_s": 0.55, "isochoric_heat_capacity_MJ_per_m3_K": 1.57, "heat_carriers": {"median_free_path_nm": 7.8, "median_speed_km_per_s": 1.5, "median_lifetime_ps": 4.8, "percent_of_heat_capacity_that_carries_half_the_heat": 1.2}, "heat_carriers_along_the_best_direction": {"median_speed_km_per_s": 1.3, "median_lifetime_ps": 3.6, "percent_of_heat_capacity_that_carries_half_the_heat": 1.5}, "heat_carriers_along_the_worst_direction": {"median_speed_km_per_s": 0.95, "median_lifetime_ps": 9.5, "percent_of_heat_capacity_that_carries_half_the_heat": 0.23}, "frequency_below_which_heat_is_carried_cm-1": {"50%": 32, "90%": 109}, "percent_of_heat_by_frequency_cm-1": {"0 to 20": 26, "20 to 40": 33, "40 to 60": 15, "60 to 80": 10, "80 to 100": 4, "100 to 120": 2, "120 to 140": 2, "140 to 160": 1, "160 to 180": 1, "over 180": 4}, "percent_of_heat_by_branch": {"1": 19, "2": 20, "3": 16, "4": 3, "5": 3, "6": 3, "7 to 60": 37}, "modes_that_carry_the_most_heat": [{"branch": 3, "at": "q = (0, 1/13, 0)", "equivalent_wavevectors": 2, "frequency_cm-1": 26, "speed_km_per_s": 3.8, "lifetime_ps": 15, "percent_of_heat": 3.9}, {"branch": 3, "at": "q = (0, 1/13, 1/5)", "equivalent_wavevectors": 4, "frequency_cm-1": 30, "speed_km_per_s": 3.4, "lifetime_ps": 7.6, "percent_of_heat": 2.5}, {"branch": 1, "at": "q = (1/5, 0, 0)", "equivalent_wavevectors": 2, "frequency_cm-1": 9, "speed_km_per_s": 1.5, "lifetime_ps": 64, "percent_of_heat": 2.3}, {"branch": 3, "at": "q = (1/5, 0, 0)", "equivalent_wavevectors": 2, "frequency_cm-1": 21, "speed_km_per_s": 3.5, "lifetime_ps": 12, "percent_of_heat": 2.2}, {"branch": 1, "at": "q = (0, 1/13, 1/5)", "equivalent_wavevectors": 4, "frequency_cm-1": 16, "speed_km_per_s": 1.9, "lifetime_ps": 19, "percent_of_heat": 2.0}, {"branch": 2, "at": "q = (1/5, 1/13, 0)", "equivalent_wavevectors": 4, "frequency_cm-1": 18, "speed_km_per_s": 1.8, "lifetime_ps": 20, "percent_of_heat": 1.9}, {"branch": 3, "at": "q = (0, 0, 1/5)", "equivalent_wavevectors": 2, "frequency_cm-1": 19, "speed_km_per_s": 3.0, "lifetime_ps": 14, "percent_of_heat": 1.9}, {"branch": 2, "at": "q = (1/5, 0, 0)", "equivalent_wavevectors": 2, "frequency_cm-1": 13, "speed_km_per_s": 2.0, "lifetime_ps": 30, "percent_of_heat": 1.8}], "heat_capacity_weighted_anharmonic_linewidth_percent_of_frequency": 7.6, "cubic_forces_at_classical_thermal_displacements_percent_of_harmonic": 28, "four_phonon_percent_of_heat_carrying_phonons_scattering": 15, "tunnelling_percent_of_conductivity": 36}, "structure": {"cell": {"a": 11.668, "b": 4.03, "c": 11.524, "beta": 106.64}, "sites": [["La", "2e", 0.1902, 0.25, 0.0418], ["Bi", "2e", 0.3346, 0.25, 0.4365], ["Bi", "2e", 0.5932, 0.25, 0.1546], ["Bi", "2e", 0.9818, 0.25, 0.6888], ["S", "2e", 0.1168, 0.25, 0.4721], ["S", "2e", 0.2521, 0.25, 0.8032], ["S", "2e", 0.5823, 0.25, 0.4063], ["S", "2e", 0.6097, 0.25, 0.9276], ["S", "2e", 0.7804, 0.25, 0.7535], ["S", "2e", 0.9628, 0.25, 0.1131]], "relaxed_in": "r²SCAN+rVV10", "starting_structure": "a calculated one from the Open Quantum Materials Database"}, "ground_state": {"method": "r²SCAN+rVV10", "program": "dft", "energy_above_hull_meV_per_atom": 3, "magnetic_order": "none"}, "notes_on_the_results": {"notes": ["The direction of the lowest principal value lies 14° from c.", "The conductivity would be 13% higher without four-phonon scattering, and 1% lower in the relaxation-time approximation.", "Our own correction for the longest sound waves, which phono3py's mesh samples poorly, gives 9% of the conductivity.", "The grains' walls are taken to scatter every phonon. The conductivity in grains includes 0.31 W/(m K) of tunnelling, which was calculated again with the walls' scattering added to the modes' widths. The values by axis within one grain include tunnelling.", "Tunnelling isn't calculated again for the mean values without four-phonon scattering and with one isotope of each element, but is held at 0.31 W/(m K).", "By the fitted force constants, the lowest optical mode at Γ is 28 cm⁻¹, moving the atoms mostly along b, with 88% of its kinetic energy on Bi (49% on Bi2 and 23% on Bi3) and 10% on S; and the lowest mode of the waves that double the cell, at q = (0, 0, 1/2), is 18 cm⁻¹, moving the atoms mostly along b, with 62% of its kinetic energy on Bi (48% on Bi2), 20% on S and 17% on La. Under 40 cm⁻¹ the fit can be off by tens of cm⁻¹, and can hide a weak instability. A mode can be low because its atoms are heavy, so these shares needn't show which atom is held most loosely.", "At 600 K its phonons are strongly damped. Heat then also shifts their frequencies, which is left out, and can change the value by a third or more.", "A separate calculation of its harmonic spectrum, by frozen waves, found no imaginary mode at its own wavevectors."]}, "run_times": {"this_property": ["Drawing of randomly displaced supercells: 1 s on 4 vCPUs (AMD EPYC).", "r²SCAN+rVV10 single point, 74 runs: from 12 s (60 atoms, 4 k-points) to 60 s (100 atoms, 2×2×2 k-mesh) on 16 vCPUs (AMD EPYC), summing to 33 min.", "r²SCAN DFPT permittivity and Born charges with their ground state (20 atoms, 36 k-points, further k-points of its own for the field's response): 58 s on 16 vCPUs (AMD EPYC).", "phono3py and FourPhonon, phonon Boltzmann transport with three-phonon scattering and randomly sampled four-phonon processes, after a fit of force constants to given forces (20 atoms, 325 three-phonon q-points): 5.3 min on 16 vCPUs (Intel Xeon).", "Together these used 10 vCPU-hours."]}}